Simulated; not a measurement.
{"formula": "Fr2ZnF6", "space_group": "Fm-3m", "property": "relaxed structure and formation energy", "method": {"name": "r²SCAN", "program": "dft", "known_error": "On oxides and halides in our tests, it missed measured formation enthalpies by 0.07 eV per atom and volumes by 1% on average."}, "notes": ["A learned potential took the relaxation's first steps, and DFT finished it. No distortion of lower symmetry was looked for, except any that an order of spins or orbitals brings, so the crystal may be unstable against one.", "The values with spin–orbit coupling rest on a further run, with no atom moved and the spins started along c. All the others leave it out.", "The hull is built from a list of measured and predicted phases of these elements, in the same method. Most of those were relaxed by a learned potential and then loosely by DFT, which in a few left the potential's cell as it was.", "The formation energy is relative to bcc Fr (a calculated form, as the solid has never been made), hcp Zn and F₂ molecules.", "Our list of phases has no other structure of this formula, so none was compared.", "Nearly all the compounds of Fr from which the hull is built are copies of like elements' compounds, so a missing competing phase is likelier than usual.", "Francium has no stable isotope, so this crystal is radioactive.", "Its gap is called direct or indirect in the zone of the magnetic cell, which is twice as large as the crystal's primitive cell and folds its bands.", "With spin–orbit coupling a gap in r²SCAN is usually too narrow, so it needn't be nearer the real one than the gap without.", "r²SCAN can choose the wrong magnetic order, or give one to a crystal that really has none."], "caution": "Some of these results are doubtful; see the notes after them.", "structure": {"cell": {"a": 9.167}, "sites": [["Fr", "8c", 0.25, 0.25, 0.25], ["Zn", "4a", 0, 0, 0], ["F", "24e", 0.2047, 0, 0]], "relaxed_in": "r²SCAN", "before_relaxation": {"source": "a guess, made by putting other elements into another crystal's structure, with its cell estimated from like compounds, by learned potentials and a fit to DFT's volumes", "space_group": "Fm-3m", "cell": {"a": 9.063}, "sites": [["Fr", "8c", 0.25, 0.25, 0.25], ["Zn", "4a", 0, 0, 0], ["F", "24e", 0.2112, 0, 0]]}}, "values": {"formation_energy_eV_per_atom": -2.23, "energy_above_hull_meV_per_atom": 0, "band_gap_eV": 1.02, "gap_is_direct": false, "least_direct_gap_eV": 1.06, "density_g_per_cm3": 5.39, "volume_Å3_per_atom": 21.4, "magnetic_order": "antiferromagnetic", "kind_of_order_is_decided_in_this_method": false, "net_moment_μB_per_formula_unit": 0.0, "formation_energy_with_spin_orbit_eV_per_atom": -2.23, "band_gap_with_spin_orbit_eV": 0.81, "dimensions_of_bonding": 3, "is_polar": false, "nearest_neighbours_Å": {"Zn–F": 1.88, "Fr–F": 3.27}, "neighbours": {"Fr": "12 F at 3.27 Å [distorted FrF₁₂ cuboctahedron]", "Zn": "6 F at 1.88 Å [ZnF₆ octahedron]", "F": "1 Zn at 1.88 Å and 4 Fr at 3.27 Å"}, "shortest_distances_of_other_pairs_Å": {"Fr–Zn": 3.97}, "lowest_mixture_of_other_formulas": [{"formula": "Fr2ZnF5", "space_group": "P4/mmm", "share_of_atoms": 0.889, "formation_energy_eV_per_atom": -2.501, "structure_is_by_analogy": true}, {"formula": "F2", "space_group": "C2/c", "share_of_atoms": 0.111, "formation_energy_eV_per_atom": -0.048, "structure_is_from": "the Materials Project"}], "energy_above_that_mixture_meV_per_atom": -1}, "notes_on_the_results": {"notes": ["The lowest orders that were compared lie within 1 meV per magnetic atom of each other, so in this method the crystal would order only below about 10 K, if at all, unless other pairs of spins couple more strongly.", "The relaxed crystal is itself among the listed phases, one built by analogy with a form of Cs₂ZnF₆.", "The magnetic order is undecided, since the lowest states are too close to rank with confidence.", "The gap depends on the order: in r²SCAN and on the same k-points, another state, with a net moment of 2.0 μB per formula unit, has a gap that is 0.09 eV narrower.", "At its size, the gap in r²SCAN is typically 20 to 40% too narrow, by our tests, and can be under half the real one."]}, "run_times": {"relaxation_and_ground_state": ["The learned potential PET-MAD, first guess at the structure, which DFT may not use (9 atoms): 13 s on 4 vCPUs (AMD EPYC).", "r²SCAN single point, 6 runs: from 3 s (9 atoms, 4×4×4 k-mesh, light settings) to 21 s (18 atoms, 32 k-points, spin-polarised, light settings) on 4 vCPUs, summing to 56 s.", "r²SCAN single point (18 atoms, 108 k-points, spin-polarised): 36 s on 16 vCPUs (Intel Xeon).", "r²SCAN relaxation (9 atoms, 5×5×5 k-mesh, spin-polarised, 5 steps): 23 s on 4 vCPUs (AMD EPYC).", "r²SCAN single point with band energies, 3 runs (18 atoms, spin-polarised): from 14 s (3×3×3 k-mesh, bands at 13 k-points) to 41 s (108 k-points, bands at 34 k-points) on 16 vCPUs, summing to 77 s.", "r²SCAN+SOC single point with band energies, 2 runs (18 atoms, 3×3×3 k-mesh): 1.7 min (bands at 13 k-points) and 8.8 min (with a search for the band edges over many further k-points) on 16 vCPUs (Intel Xeon).", "Together these used 3.4 vCPU-hours."]}}